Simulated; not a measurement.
{"formula": "Th8HfS17", "space_group": "C2/m", "property": "relaxed structure and formation energy", "method": {"name": "r²SCAN", "program": "our DFT code", "known_error": "On compounds other than oxides and halides in our tests, it missed measured formation enthalpies by 0.06 eV per atom and volumes by 1.6% on average. Its competing phases and elements may have used any of our builds. Put on one zero, their energies agreed within 0.13 meV per atom in nine of ten, but about one magnetic run in fifty ended in another state."}, "notes": ["A learned potential took the relaxation's first steps, and DFT finished it. No distortion of lower symmetry was looked for, except any that an order of spins or orbitals brings, so the crystal may be unstable against one.", "The values with spin–orbit coupling rest on a further run, with no atom moved and the spins started along c. All the others leave it out. In our tests on ThN and ThTe, the coupling raised the formation energy by 0.01 eV per atom in our DFT code, but by 0.06 and 0.03 in VASP.", "The hull is built from a list of measured and predicted phases of these elements, in the same method. Most of those were relaxed by a learned potential and then loosely by DFT, which in a few left the potential's cell as it was.", "In our tests the cohesive energies of 22 transition metals missed by 0.4 eV per atom on average, and a compound carries its elements' errors in proportion.", "In our tests the cohesive energies of Th to Cm missed by up to 1 eV per atom.", "The states at the Fermi level are averaged over about 0.1 eV.", "A label such as Th1 counts that element's sites, in the structure's order.", "The formation energy is relative to fcc Th, hcp Hf and orthorhombic S₈.", "Our list of phases has no other structure of this formula, so none was compared.", "Thorium has no stable isotope, so this crystal is radioactive.", "r²SCAN can give a metal moments that are too large, or that the real one lacks, and can choose the wrong order."], "caution": "Some of these results are doubtful; see the notes after them.", "values": {"formation_energy_eV_per_atom": -2.244, "energy_above_hull_meV_per_atom": 23, "cohesive_energy_eV_per_atom": 6.25, "band_gap_eV": 0.0, "states_at_fermi_level_per_eV_per_atom": 0.26, "unenhanced_sommerfeld_coefficient_mJ_per_K2_per_mol_of_atoms": 0.61, "density_g_per_cm3": 6.79, "volume_Å3_per_atom": 24.28, "magnetic_order": "ferromagnetic", "kind_of_order_is_decided_in_this_method": false, "net_moment_μB_per_formula_unit": 1.08, "formation_energy_with_spin_orbit_eV_per_atom": -2.239, "band_gap_with_spin_orbit_eV": 0.0, "states_at_fermi_level_with_spin_orbit_per_eV_per_atom": 0.25, "dimensions_of_bonding": 3, "is_polar": false, "nearest_neighbours_Å": {"Hf–S": 2.48, "Th–S": 2.8}, "neighbours": {"Th1": "8 S at 2.83 to 2.93 Å", "Th2 and Th3": "8 S at 2.80 to 3.08 Å", "Hf": "6 S (2 at 2.48 and 4 at 2.54 Å) [HfS₆ octahedron, angles 83 to 97°]", "S1": "6 Th (2 at 2.93 and 4 at 3.07 Å)", "S2 and S7": "1 Hf at 2.48 to 2.54 Å and 3 Th at 2.80 to 3.01 Å", "S3 and S4": "4 Th at 2.86 to 2.94 Å", "S5": "4 Th (2 at 2.93, 1 at 2.94 and 1 at 3.08 Å)", "S6": "4 Th at 2.85 to 2.92 Å"}, "lowest_mixture_of_other_formulas": [{"formula": "ThS2", "space_group": "Fm-3m", "share_of_atoms": 0.923, "formation_energy_eV_per_atom": -2.315, "structure_is_from": "Alexandria"}, {"formula": "HfS", "space_group": "P-6m2", "share_of_atoms": 0.077, "formation_energy_eV_per_atom": -1.689, "structure_is_from": "the Materials Project"}], "energy_above_that_mixture_meV_per_atom": 23}, "structure": {"cell": {"a": 13.616, "b": 8.772, "c": 10.77, "beta": 101.03}, "sites": [["Th", "4i", 0.2064, 0, 0.4578], ["Th", "4i", 0.3176, 0, 0.9806], ["Th", "8j", 0.0565, 0.2447, 0.7055], ["Hf", "2a", 0, 0, 0], ["S", "2c", 0, 0, 0.5], ["S", "4i", 0.0613, 0, 0.2317], ["S", "4i", 0.2062, 0, 0.7232], ["S", "4i", 0.306, 0, 0.2464], ["S", "4i", 0.4797, 0, 0.8348], ["S", "8j", 0.1267, 0.3024, 0.4703], ["S", "8j", 0.1337, 0.1924, 0.972]], "relaxed_in": "r²SCAN", "before_relaxation": {"source": "a guess, made by putting other elements into another crystal's structure, and relaxing or resizing it with learned potentials", "space_group": "C2/m", "cell": {"a": 13.646, "b": 8.738, "c": 10.775, "beta": 101.25}, "sites": [["Th", "4i", 0.2064, 0, 0.4581], ["Th", "4i", 0.319, 0, 0.9785], ["Th", "8j", 0.0572, 0.2451, 0.6992], ["Hf", "2a", 0, 0, 0], ["S", "2c", 0, 0, 0.5], ["S", "4i", 0.0596, 0, 0.2313], ["S", "4i", 0.2075, 0, 0.7227], ["S", "4i", 0.3053, 0, 0.244], ["S", "4i", 0.4797, 0, 0.8335], ["S", "8j", 0.1271, 0.3028, 0.4687], ["S", "8j", 0.1331, 0.1922, 0.9693]]}}, "notes_on_the_results": {"notes": ["Through its 8 S, Th1 shares faces with 4 Th, edges with 4 Th, and corners with 5 Th and 1 Hf. Through its 8 S, Th2 shares faces with 2 Th, edges with 5 Th and 1 Hf, and corners with 4 Th and 2 Hf. Through its 8 S, Th3 shares faces with 5 Th, edges with 3 Th and 1 Hf, and corners with 3 Th. Through its 6 S, Hf shares edges with 6 Th, and corners with 6 Th.", "The ThS₂ in the mixture lies 13 meV per atom below a measured form, which is in space group Pnma (COD 7222862).", "The relaxed crystal is itself among the listed phases, one built by analogy with a form of U₈TiS₁₇.", "The magnetic order is undecided, since the lowest states are too close to rank with confidence.", "Its Fermi level lies about 0.3 eV above a gap of about 1.8 eV, with 2 electrons between them for every 26 atoms."]}, "run_times": {"relaxation_and_ground_state": ["The learned potential PET-MAD, first guess at the structure, which DFT may not use (26 atoms): 11 s on 4 vCPUs (AMD EPYC).", "Our DFT code, r²SCAN single point, 12 runs: from 13 s (26 atoms, 18 k-points, spin-polarised) to 2.5 min (52 atoms, 72 k-points, spin-polarised) on 16 vCPUs, summing to 12 min.", "Our DFT code, r²SCAN relaxation (26 atoms, 72 k-points, spin-polarised, 6 steps): 2.2 min on 16 vCPUs (Intel Xeon).", "Our DFT code, r²SCAN single point with band energies, 2 runs (26 atoms, 144 k-points, spin-polarised): 57 s (bands at 113 k-points) and 85 s (bands at 20 k-points) on 16 vCPUs.", "Our DFT code, r²SCAN single point with density of states (26 atoms, 36 k-points, 288-point k-mesh for the density of states, spin-polarised): 32 s on 16 vCPUs (AMD EPYC).", "Our DFT code, r²SCAN+SOC single point with density of states (26 atoms, 36 k-points, 288-point k-mesh for the density of states): 1.7 min on 16 vCPUs (AMD EPYC).", "Together these used 5.1 vCPU-hours."]}}